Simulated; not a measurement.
{"material": "P4₁32 Nb₃Al₂C(100) on Fm-3m Al(100)", "family": "joints between two conductors", "design": {"substrate": "Al", "film": "Nb3Al2C", "fit": 1}, "method": "One abrupt interface between two stoichiometric slabs in vacuum, at 0 K, with the film strained to the substrate. Indices are on the axes of each space group's standard setting. Each crystal was relaxed beforehand in r²SCAN+rVV10 in VASP. The learned potential PET-MAD ranked its faces and endings, and with D3 chose the arrangement, and but for magnetic metals and some other magnets set the film's thinning and inner displacements and each slab's far face, which DFT holds as they are. r²SCAN+rVV10 in our DFT code (PAW, 480 eV, dipole correction) relaxed up to 6 Å on each side of the interface, and the same atoms of each slab alone, for up to three pairs of endings. The values are those of the pair with the highest work of separation less the cost of its two cuts, which is the potential's less what the bare slabs gain in DFT.", "check_against_measurements": {"summary": "The works were compared with published values for 30 pairs. The 6 pairs of solid elements, whose values rest on estimated surface energies, were 0.27 J/m² off (root mean square), but the 24 of a metal on a carbide, nitride or boride, mostly measured as liquid drops and then raised by 28% (the median by which the solid metals' calculated surface energies exceed their liquids' measured surface tensions), were 1.3 J/m² too high on average, and their differences hardly beat predicting none (1.15 against 1.26 J/m²). The work functions of 41 faces, nearly all of elements, were 0.31 eV off, and 0.11 eV too low on average. Works between other compounds, and the distance, are unchecked. About a fifth of the library was added after this comparison: most of its magnets, ordered alloys and semimetals, every crystal of over 24 atoms, and those with Pr, Nd or a noble gas.", "properties": {"work of separation": {"bar": "missed, with an error in a change of 1.18 J/m², against a bar of 0.45 and 1.44 for predicting no change", "least_change_taken_as_resolved": "1.45 J/m²"}, "contact potential": {"bar": "missed, with an error in a change of 0.41 eV, against a bar of 0.30 and 0.82 for predicting no change", "least_change_taken_as_resolved": "0.45 eV"}}}, "warnings": ["Nothing tests how far the two crystals would react in time, or whether this interface could be grown. Other faces, endings or oxygen contents can give very different values."], "caution": "Some of these results are doubtful; see the notes after them.", "substrate": {"formula": "Al", "space_group": "Fm-3m", "lattice_lengths_A": [3.978, 3.978, 3.978], "face": "(100)", "cells_in_the_ending": 1, "outer_planes_before_relaxing": "Al, Al at 2.0 Å", "bare_work_function_eV": 4.34}, "film": {"formula": "Nb3Al2C", "space_group": "P4_132", "lattice_lengths_A": [7.081, 7.081, 7.081], "face": "(100)", "cells_in_the_ending": 1, "outer_planes_before_relaxing": "NbC, NbAl at 0.5 Å, NbAl at 1.3 Å, NbC at 1.8 Å", "on_the_relaxed_bare_face": "each element's outermost atom lies at a depth of 0.0 Å for Nb, 0.1 Å for Al and 0.6 Å for C", "note": "The lattice lengths are the unstrained crystal's, and the bare levels the strained film's.", "bare_work_function_eV": 3.9}, "fit": "2 cells of Nb₃Al₂C(100) on 13 of Al(100), with [01-1] along [015], in 102.8 Å² and 162 atoms; the film is strained by +1.3% and +1.3% in the plane and −0.7% along its normal", "values": {"work_of_separation_J_per_m2": 3.21, "shortest_distance_across_A": 1.96, "contact_potential_eV": -0.44}, "standard_errors": {"contact_potential_eV": 0.05, "shortest_distance_across_A": 0.04}, "definitions": {"work_of_separation_J_per_m2": "The energy to part the interface into two relaxed slabs, with the film still strained.", "shortest_distance_across_A": "The shortest distance between an atom of the substrate and one of the film.", "contact_potential_eV": "The film's work function less the substrate's, on the bare faces that join.", "standard_errors": "Rough allowances for tied endings, a field in a slab, charge in r²SCAN's bands or a semimetal's gap on the k-mesh. They aren't statistical, and leave out the method's own error."}, "search": ["the learned potential PET-MAD, with D3's dispersion, relaxed 48 placings of 3 pairs of endings, and has a work of separation of 3.47 J/m² for this one", "Nb₃Al₂C ends, before relaxing and in one cell of its face, in NbC, NbAl at 0.5 Å, NbAl at 1.3 Å, NbC at 1.8 Å", "Nb₃Al₂C is chiral, and the search may have laid it in either hand"], "other_endings": ["in the same DFT with Nb₃Al₂C ending in NbAl, NbC at 0.6 Å, NbAl at 1.0 Å, NbAl at 1.9 Å, which ranks 0.02 J/m² behind: contact potential −0.35 eV and work of separation 3.22 J/m², with a bare work function of 4.00 eV for Nb₃Al₂C and C–Al nearest across (its joined cell's furthest atom, of Al, moved 2.09 Å; less sure, for a rearranged joined cell)", "in the same DFT with Nb₃Al₂C ending in NbAl, NbAl at 0.9 Å, NbC at 1.4 Å, NbAl at 1.9 Å, which ranks 0.25 J/m² behind: contact potential −0.17 eV and work of separation 2.98 J/m², with a bare work function of 4.17 eV for Nb₃Al₂C and C–Al nearest across (its joined cell's furthest atom, of Al, moved 2.59 Å; less sure, for a rearranged joined cell)", "another pair of endings ties with the first, in this ranking or in the potential's alone, so its values could have come first"], "bonding": "shortest distance across 1.96 Å (C–Al, the film's atom first); contacts within 1.17 times their covalent radii and 0.7 Å of both atoms' shortest: C–Al 5.8 per nm² at 1.96–2.11 Å, Al–Al 10.7 per nm² at 2.61–2.82 Å, Nb–Al 18.5 per nm² at 2.69–3.28 Å", "structure": {"cell_A": [[-8.438, -5.625, 0.0], [5.625, -8.438, 0.0], [0.0, 0.0, 38.4]], "symbols": "Al Al Al Al Al Al Al Al Al Al Al Al Al Al Al Al Al Al Al Al Al Al Al Al Al Al Al Al Al Al Al Al Al Al Al Al Al Al Al Al Al Al Al Al Al Al Al Al Al Al Al Al Al Al Al Al Al Al Al Al Al Al Al Al Al Al Al Al Al Al Al Al Al Al Al Al Al Al Al Nb Nb Al Nb C Al Nb Nb Al Nb C Al Nb Nb Al Nb C Al Nb Nb Al Nb C Al Nb Nb Al Nb C Al Nb Nb Al Nb C Al Nb Nb Al Nb C Al Nb Nb Al Nb C Al Nb Nb Al Nb C Al Nb Nb Al Nb C Al Nb Nb Al Nb C Al Nb Nb Al Nb C Al Nb Nb Al Nb C Al Nb Nb Al Nb C", "substrate_atoms": 78, "positions_from_the_learned_potential_A": [[-4.22, -7.04, 7.52], [-5.63, -8.44, 9.54], [-4.22, -7.03, 11.56], [-5.65, -8.53, 13.6], [-4.16, -7.0, 15.24], [-5.14, -7.45, 17.51], [-4.22, -4.22, 7.52], [-5.63, -5.63, 9.54], [-4.22, -4.22, 11.56], [-5.7, -5.67, 13.5], [-4.26, -4.17, 15.22], [-5.11, -5.23, 18.9], [-1.41, -9.85, 7.52], [-2.82, -11.25, 9.54], [-1.41, -9.84, 11.56], [-2.88, -11.24, 13.65], [-1.43, -9.81, 15.61], [-2.79, -10.98, 17.65], [-1.41, -7.04, 7.52], [-2.82, -8.44, 9.54], [-1.41, -7.03, 11.56], [-2.79, -8.51, 13.53], [-1.43, -7.05, 15.4], [-2.66, -8.27, 17.63], [-1.41, -4.22, 7.52], [-2.82, -5.63, 9.54], [-1.41, -4.22, 11.56], [-2.76, -5.61, 13.43], [-1.28, -4.24, 15.37], [-3.11, -5.33, 17.17], [-1.41, -1.41, 7.52], [-2.82, -2.81, 9.54], [-1.41, -1.41, 11.56], [-2.8, -2.72, 13.57], [-1.36, -1.43, 15.58], [-1.22, -3.48, 17.82], [1.4, -9.85, 7.52], [-0.0, -11.25, 9.54], [1.41, -9.84, 11.56], [-0.04, -11.17, 13.51], [1.49, -9.7, 15.97], [0.04, -11.53, 17.21], [1.4, -7.04, 7.52], [-0.0, -8.44, 9.54], [1.41, -7.03, 11.56], [0.06, -8.44, 13.64], [1.34, -6.96, 15.79], [0.17, -9.09, 18.68], [1.4, -4.22, 7.52], [-0.0, -5.63, 9.54], [1.41, -4.22, 11.56], [0.11, -5.63, 13.57], [1.4, -4.28, 16.88], [-0.49, -6.39, 17.77], [-7.03, -7.04, 7.52], [-0.0, -2.81, 9.54], [-7.03, -7.03, 11.56], [0.05, -2.8, 13.57], [-7.04, -7.13, 15.62], [1.13, -2.16, 18.76], [-1.41, -12.66, 7.52], [-0.0, -0.0, 9.54], [-1.41, -12.66, 11.56], [5.55, -8.45, 13.57], [-1.47, -12.7, 15.39], [-7.55, -5.21, 17.76], [4.22, -7.04, 7.52], [2.81, -8.44, 9.54], [4.22, -7.03, 11.56], [2.81, -8.4, 13.68], [4.15, -7.08, 15.95], [3.59, -9.13, 18.09], [-4.22, -9.85, 7.52], [2.81, -5.63, 9.54], [-4.22, -9.84, 11.56], [2.82, -5.64, 13.78], [-4.48, -9.81, 15.88], [2.15, -6.66, 18.5], [-3.27, -4.78, 30.88], [1.56, -4.56, 30.66], [-5.64, -6.6, 30.14], [-1.41, -9.17, 30.07], [-4.36, -9.37, 29.47], [0.55, -6.15, 29.71], [-2.85, -6.89, 29.35], [-0.94, -4.66, 29.08], [-4.61, -4.52, 28.39], [0.21, -10.11, 28.28], [-0.23, -7.22, 27.9], [-2.59, -3.7, 27.87], [-4.74, -7.3, 27.51], [-2.46, -9.19, 27.32], [-2.37, -5.55, 26.7], [0.45, -4.69, 26.51], [-3.67, -2.86, 26.12], [-1.55, -7.56, 26.13], [-5.18, -5.39, 25.73], [-0.02, -9.08, 25.56], [-3.43, -7.76, 24.94], [-1.15, -3.57, 24.75], [-0.74, -6.48, 24.37], [-5.41, -8.59, 24.37], [-3.25, -4.97, 24.0], [1.49, -4.48, 23.81], [-5.63, -6.72, 23.18], [-1.44, -8.98, 23.0], [-4.33, -9.4, 22.6], [0.61, -6.12, 22.63], [-2.83, -6.9, 22.22], [-0.92, -4.6, 22.06], [-4.6, -4.51, 21.45], [0.2, -10.1, 21.3], [-0.22, -7.23, 20.92], [-2.61, -3.72, 20.9], [-4.72, -7.3, 20.47], [-2.43, -9.22, 20.25], [-2.3, -5.55, 19.71], [0.53, -4.69, 19.57], [-3.69, -2.81, 19.2], [-1.33, -7.73, 19.04], [3.76, -6.18, 30.88], [0.15, -11.59, 30.66], [1.39, -8.0, 30.14], [-0.01, -2.14, 30.07], [-2.95, -2.34, 29.47], [-6.49, -4.74, 29.71], [4.18, -8.3, 29.35], [-2.35, -11.69, 29.08], [2.43, -5.93, 28.39], [1.61, -3.08, 28.28], [-7.26, -5.82, 27.9], [-4.0, -10.73, 27.87], [2.29, -8.7, 27.51], [-1.05, -2.16, 27.32], [-3.77, -12.59, 26.7], [-0.95, -11.72, 26.51], [-5.07, -9.89, 26.12], [-0.15, -0.52, 26.13], [1.86, -6.8, 25.73], [-7.06, -7.68, 25.56], [3.6, -9.16, 24.94], [-2.56, -10.6, 24.75], [-2.16, -13.5, 24.38], [1.61, -9.99, 24.37], [3.78, -6.37, 23.98], [0.07, -11.51, 23.82], [1.41, -8.12, 23.18], [-0.04, -1.94, 23.01], [-2.93, -2.37, 22.62], [-6.46, -4.7, 22.64], [4.19, -8.29, 22.23], [-2.37, -11.61, 22.06], [2.44, -5.89, 21.38], [1.59, -3.05, 21.3], [-7.31, -5.8, 20.93], [-4.02, -10.7, 20.82], [2.28, -8.64, 20.46], [-1.09, -2.18, 20.32], [-3.77, -12.59, 19.64], [-0.99, -11.68, 19.63], [-5.03, -9.75, 19.05], [-0.17, -0.59, 19.08]], "relaxed_positions_A": [[-4.22, -7.04, 7.52], [-5.63, -8.44, 9.54], [-4.22, -7.03, 11.56], [-5.65, -8.51, 13.56], [-4.19, -7.0, 15.29], [-5.19, -7.47, 17.55], [-4.22, -4.22, 7.52], [-5.63, -5.63, 9.54], [-4.22, -4.22, 11.56], [-5.67, -5.66, 13.49], [-4.24, -4.14, 15.28], [-5.1, -5.21, 18.93], [-1.41, -9.85, 7.52], [-2.82, -11.25, 9.54], [-1.41, -9.84, 11.56], [-2.86, -11.24, 13.63], [-1.44, -9.8, 15.64], [-2.82, -10.96, 17.72], [-1.41, -7.04, 7.52], [-2.82, -8.44, 9.54], [-1.41, -7.03, 11.56], [-2.81, -8.49, 13.53], [-1.45, -7.04, 15.43], [-2.7, -8.23, 17.73], [-1.41, -4.22, 7.52], [-2.82, -5.63, 9.54], [-1.41, -4.22, 11.56], [-2.78, -5.6, 13.44], [-1.25, -4.26, 15.44], [-3.08, -5.38, 17.2], [-1.41, -1.41, 7.52], [-2.82, -2.81, 9.54], [-1.41, -1.41, 11.56], [-2.8, -2.74, 13.57], [-1.34, -1.43, 15.63], [-1.26, -3.5, 17.92], [1.4, -9.85, 7.52], [-0.0, -11.25, 9.54], [1.41, -9.84, 11.56], [-0.04, -11.19, 13.51], [1.53, -9.67, 16.16], [-0.04, -11.49, 17.26], [1.4, -7.04, 7.52], [-0.0, -8.44, 9.54], [1.41, -7.03, 11.56], [0.07, -8.45, 13.64], [1.36, -6.94, 15.81], [0.17, -9.05, 18.73], [1.4, -4.22, 7.52], [-0.0, -5.63, 9.54], [1.41, -4.22, 11.56], [0.08, -5.63, 13.56], [1.38, -4.26, 16.96], [-0.49, -6.39, 17.79], [-7.03, -7.04, 7.52], [-0.0, -2.81, 9.54], [-7.03, -7.03, 11.56], [0.04, -2.82, 13.55], [-7.01, -7.13, 15.61], [1.1, -2.18, 18.84], [-1.41, -12.66, 7.52], [-0.0, -0.0, 9.54], [-1.41, -12.66, 11.56], [5.57, -8.45, 13.57], [-1.47, -12.69, 15.41], [-7.57, -5.25, 17.76], [4.22, -7.04, 7.52], [2.81, -8.44, 9.54], [4.22, -7.03, 11.56], [2.82, -8.39, 13.69], [4.14, -7.09, 16.06], [3.62, -9.15, 18.16], [-4.22, -9.85, 7.52], [2.81, -5.63, 9.54], [-4.22, -9.84, 11.56], [2.84, -5.63, 13.74], [-4.49, -9.8, 15.9], [2.19, -6.64, 18.54], [-3.27, -4.79, 30.97], [1.55, -4.57, 30.75], [-5.65, -6.61, 30.23], [-1.42, -9.19, 30.15], [-4.36, -9.38, 29.55], [0.54, -6.16, 29.79], [-2.86, -6.91, 29.43], [-0.95, -4.67, 29.16], [-4.61, -4.53, 28.47], [0.2, -10.12, 28.36], [-0.24, -7.23, 27.98], [-2.6, -3.71, 27.96], [-4.75, -7.31, 27.59], [-2.47, -9.2, 27.41], [-2.38, -5.57, 26.78], [0.45, -4.7, 26.59], [-3.67, -2.87, 26.2], [-1.56, -7.57, 26.21], [-5.18, -5.4, 25.81], [-0.03, -9.09, 25.64], [-3.44, -7.77, 25.02], [-1.16, -3.58, 24.83], [-0.74, -6.48, 24.45], [-5.42, -8.59, 24.43], [-3.26, -4.98, 24.07], [1.48, -4.48, 23.88], [-5.62, -6.72, 23.25], [-1.45, -9.0, 23.08], [-4.34, -9.39, 22.64], [0.6, -6.11, 22.7], [-2.83, -6.9, 22.31], [-0.95, -4.6, 22.14], [-4.6, -4.51, 21.51], [0.2, -10.09, 21.38], [-0.22, -7.24, 21.01], [-2.61, -3.72, 20.92], [-4.7, -7.29, 20.52], [-2.44, -9.19, 20.35], [-2.31, -5.61, 19.77], [0.52, -4.72, 19.65], [-3.71, -2.77, 19.25], [-1.31, -7.71, 19.09], [3.76, -6.2, 30.97], [0.15, -11.6, 30.75], [1.39, -8.02, 30.23], [-0.02, -2.15, 30.15], [-2.96, -2.35, 29.55], [-6.49, -4.75, 29.79], [4.17, -8.31, 29.43], [-2.35, -11.7, 29.16], [2.42, -5.94, 28.47], [1.61, -3.09, 28.36], [-7.27, -5.83, 27.98], [-4.01, -10.74, 27.96], [2.28, -8.71, 27.59], [-1.06, -2.17, 27.41], [-3.78, -12.6, 26.78], [-0.96, -11.73, 26.59], [-5.08, -9.9, 26.2], [-0.15, -0.54, 26.21], [1.85, -6.81, 25.81], [-7.06, -7.69, 25.64], [3.6, -9.17, 25.02], [-2.56, -10.61, 24.83], [-2.16, -13.5, 24.45], [1.6, -9.99, 24.43], [3.77, -6.38, 24.06], [0.06, -11.51, 23.89], [1.42, -8.12, 23.26], [-0.05, -1.96, 23.09], [-2.95, -2.37, 22.67], [-6.46, -4.7, 22.71], [4.19, -8.29, 22.31], [-2.39, -11.62, 22.13], [2.45, -5.9, 21.44], [1.6, -3.06, 21.37], [-7.29, -5.81, 21.0], [-4.0, -10.71, 20.86], [2.29, -8.63, 20.53], [-1.09, -2.17, 20.41], [-3.77, -12.63, 19.72], [-1.01, -11.68, 19.7], [-5.04, -9.76, 19.14], [-0.13, -0.6, 19.13]], "largest_force_eV_per_A": 0.049}, "notes_on_the_results": {"warnings": ["The joined cell has rearranged, moving an atom of Al in Al by 1.8 Å, and another search could end elsewhere."]}, "run_times": ["structure search with the learned potential PET-MAD and D3 (162 atoms): 384 s on 16 vCPUs (Intel Xeon).", "r²SCAN+rVV10 relaxation of a slab in our DFT code, 7 runs (78 to 162 atoms): 27 to 261 s each on 16 vCPUs (AMD EPYC, Intel Xeon).", "r²SCAN+rVV10 single point of a slab in our DFT code, 7 runs (78 to 162 atoms): 26 to 434 s each on 16 vCPUs (AMD EPYC, Intel Xeon)."]}